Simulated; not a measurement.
{"step": "Al(CH3)3Cl* + WO2Cl* → Al(CH3)2Cl* + WO2(CH3)Cl*", "face": "W(110)", "about": "Part of a network of reactions for the thermal atomic layer deposition of W on itself. The slab was cut from the crystal at rev-vdW-DF2's lattice (a = 3.172 Å), and is 6.7 Å thick, with its lowest 50% of atoms held. In rev-vdW-DF2's tests of this slab with Cl, CO and an adatom, a finer k-mesh than the energies' moved an energy of adsorption by up to 0.04 eV (2.1%), a wider cell (where the site was the same) by 0.010 eV (0.5%), and more held layers by 0.02 eV (0.8%), where the percentages are of those energies' mean size.", "method": "Plane-wave PAW DFT in our DFT code. rev-vdW-DF2 made the structures and vibrations, from starts that learned potentials proposed, and r²SCAN+rVV10, optB88-vdW and RPBE are single points on those structures. optB88-vdW is close kin to rev-vdW-DF2, so their agreement shows little, and RPBE has no dispersion, so it binds large fragments too weakly. A star marks what is adsorbed. Each fragment is alone in its cell on a clean face, where a film that grows is crowded and rough. Energies are electronic, with no zero-point energy unless they say so. The slab is W64, with its lowest 32 atoms held, in a cell of 1.14 nm² by 25 Å, with a dipole correction. Its k-mesh is 3×3 for structures and 3×3 for energies, which are extrapolated from a Gaussian smearing of 0.2 eV. Each energy had a search for lower electronic states. rev-vdW-DF2's also tested for a magnet, and the other methods have spin only where it found one. Wavenumbers are with the slab held still, so by the reduced mass the stretch of a bond to one of its atoms is too low, by up to about half where that atom is much the lighter. Reactants and products are each at their lowest found, and apart, from runs that aren't among those timed here. For a metal complex that any cycle doses, a whole silane, H2, O2, O3 and N2O, that is only among the forms in which it lands from the gas. Atoms count as bonded within 1.22 times the sum of their covalent radii plus 0.1 Å, and hollows of different stacking aren't told apart.", "search": "The learned potential PET-MAD began 36 scans and 80 guesses with the bonds half made, and refined the lowest, which it also tried at 24 other places. Another learned potential climbed from 32 copies of the lowest tops. A second search began from a low pose of Al(CH3)3Cl* that DFT had relaxed. DFT tried 5 of the lowest paths, and a lower one may exist. Moves between sites and conformers are taken to be faster than the step. One calculator jumped between all these structures, which is the likely cause of any warning on its trajectory's energy.", "known_errors": ["Against 15 barriers of small molecules on Ru, Rh, Ir and NiAl, derived from measurements (three are those of functionals that match molecular beams, one of them RPBE), the mean absolute error was 0.41 eV (46% of the mean size) in rev-vdW-DF2, 0.50 (55%) in r²SCAN+rVV10, 0.35 (39%) in optB88-vdW and 0.16 (18%) in RPBE. On average rev-vdW-DF2 put the 7 from the gas 0.56 eV (77%) too low, the 5 splittings on the surface 0.29 eV (31%) too low and the 3 recombinations 0.28 eV (22%) too high. In rev-vdW-DF2, 29 differences between them of over 0.2 eV (0.87 on average) were 58% off, and 86% had the right sign. So rev-vdW-DF2 missed our pass mark (0.2 eV and 25%, with differences under 50% off and 85% right in sign). RPBE met it. Trends between faces are barely tested. No measured case had a halogen, a precursor or a large ligand, or was on Mo or a silicide.", "In all 26 whole reactions that were checked against tabulated enthalpies (of metal halides, carbonyls and RuO₄), all four methods put the way from the gaseous precursor to the film too far uphill, by a mean 1.6 to 1.9 eV a molecule (47% to 57% of the mean size). Their spread doesn't show this error, and how it's shared among the steps is unknown.", "A random 162 steps were searched again on PET-MAD alone, about three times as hard and from another seed. In rev-vdW-DF2 its top was over 0.1 eV lower (about 14% of a typical barrier) in 24, and that much higher in 11. Only 10 of the lower ones were converged saddles that lead to the products, and those were at most 0.5 eV lower.", "As a test of the program alone, VASP made r²SCAN+rVV10 single points on the same structures for 1099 steps of smaller fragments without spin. Its barriers differed from our DFT code's by a mean 0.004 eV (0.6% of their mean size), and by at most 0.03."], "outcome": "On the lowest proposed path DFT couldn't converge this step's saddle, so the barrier is only an estimate, which may be too high or too low. The top is no stationary point: DFT relaxed it with its reacting coordinates held where PET-MAD's path was highest, and with springs on any other bond within the adsorbate that was about to part. ", "reaction_energy_eV": {"rev-vdW-DF2": 0.22, "r²SCAN+rVV10": 0.33, "optB88-vdW": 0.07, "RPBE": -0.09, "range": "0.42 eV, 237% of their mean size (0.26 eV without RPBE)", "signs": "differ, but only by RPBE's"}, "in_rev-vdW-DF2": {"apart": {"Al(CH3)3Cl*": "Al to 3 W; C to 2 W; H to 1 W; C to 1 W; Cl to 3 W", "WO2Cl*": "W to 4 W; O to 1 W; O to 3 W", "Al(CH3)2Cl*": "Al to 3 W; C to 1 W; Cl to 1 W", "WO2(CH3)Cl*": "W to 4 W; Cl to 1 W; O to 1 W (×2)"}, "at_the_top": {"bonds_to_the_slab_Å": {"Al1–W(s)": [2.73, 2.77, 2.84], "C2–W(s)": [2.23, 2.4, 2.6], "H4–W(s)": [1.93], "C6–W(s)": [2.56], "Cl14–W(s)": [2.57, 2.63, 2.7], "W15–W(s)": [2.49, 2.64, 2.86, 3.32], "O17–W(s)": [2.11, 2.15], "O18–W(s)": [2.09, 2.22, 2.32]}, "own_bonds_Å": {"C2–H4": 1.2, "C2–H5": 1.15, "Al1–C6": 2.02, "Al1–C10": 1.97, "Al1–Cl14": 2.71, "W15–Cl16": 2.3, "W15–O17": 1.97, "W15–O18": 2.09}, "bader_charge_e": -2.37, "bader_charges_e": {"Al1": 1.89, "C2": -0.54, "C6": -0.77, "C10": -0.7, "Cl14": -0.66, "W15": 1.21, "Cl16": -0.56, "O17": -1.11, "O18": -1.12}, "work_function_eV": {"clean": 5.02, "with_it": 4.58}, "d_band_centre_of_the_bonded_atoms_when_clean_eV": 0.0, "largest_move_of_a_slab_atom_Å": 0.17, "wavenumbers_cm-1": "153i 54 72 79 84 86 101 116 127 143 147 153 161 168 202 222 254 272 297 330 333 344 364 417 418 459 464 471 524 530 611 613 632 647 675 769 1074 1173 1186 1330 1364 1389 1398 1404 1509 1894 2399 2768 2783 2921 2927 2994 2995 3006"}}, "notes_on_the_results": {"doubts": ["Al(CH3)3Cl* is 1.35 eV higher in rev-vdW-DF2 in the lowest pose found with no bond past the usual limit."]}, "run_times": ["a search for a fragment's poses with the learned potential PET-MAD (78 atoms): 662 s on 16 vCPUs (AMD EPYC).", "a search for a step's saddles with the learned potential PET-MAD, 2 runs (82 atoms): 2,459 to 3,331 s each on 16 vCPUs (AMD EPYC, Intel Xeon).", "rev-vdW-DF2 search for a saddle and its ends in our DFT code, with the learned potential PET-MAD choosing the steps, 2 runs (82 atoms): 7,357 to 21,744 s each on 16 vCPUs (Intel Xeon).", "rev-vdW-DF2 relaxation of a slab in our DFT code (64 atoms): 78 s on 16 vCPUs (Intel Xeon).", "rev-vdW-DF2 single point on a slab in our DFT code, with a search for lower electronic states, 3 runs (64 to 82 atoms): 122 to 322 s each on 16 vCPUs (AMD EPYC, Intel Xeon).", "r²SCAN+rVV10 single point on a slab in our DFT code, with a search for lower electronic states, 2 runs (64 to 82 atoms): 151 to 347 s each on 16 vCPUs (AMD EPYC, Intel Xeon).", "optB88-vdW single point on a slab in our DFT code, with a search for lower electronic states, 2 runs (64 to 82 atoms): 45 to 140 s each on 16 vCPUs (AMD EPYC, Intel Xeon).", "RPBE single point on a slab in our DFT code, with a search for lower electronic states, 2 runs (64 to 82 atoms): 29 to 51 s each on 16 vCPUs (AMD EPYC).", "searches for saddles and their ends with a learned potential, and not DFT (82 atoms): 24 s on one shared H100.", "rev-vdW-DF2 force constants of an adsorbate by finite differences in our DFT code, 3 runs (82 atoms): 997 to 2,960 s each on 16 vCPUs (AMD EPYC, Intel Xeon)."]}